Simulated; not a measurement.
{"formula": "CrMn6GaN2", "space_group": "P4/mmm", "property": "magnetocrystalline anisotropy and orbital moments", "method": {"name": "r²SCAN with spin–orbit coupling, in the projected form, by second variation, summed by tetrahedra, without the spins' canting", "program": "dft", "known_error": "On 20 ferromagnetic metals in our tests, given their measured structures and orders, it had the measured easy direction for 16 and the anisotropy constant within a factor of two for 10, but another order can reverse its sign. r²SCAN has no unique form for spins that can tilt. On 60 random magnets with small cells, in the DFT code but with smearing, older PAW data and coarser k-meshes, the spin–orbit part in its multicollinear form, which we trust less, differed from the projected form's by a median of 21%, and had the other sign for 6."}, "notes": ["The anisotropy is for 0 K, and includes the dipolar energy. We haven't tested the orbital moments against measurements.", "The remaining notes are on the crystal's structure and ground state.", "r²SCAN can give a metal moments that are too large, or that the real one lacks, and can choose the wrong order.", "r²SCAN's large moments on Mn made several metals' volumes over 5% too large in our tests."], "structure": {"cell": {"a": 4.011, "c": 7.814}, "sites": [["Cr", "1a", 0, 0, 0], ["Mn", "1c", 0.5, 0.5, 0], ["Mn", "1d", 0.5, 0.5, 0.5], ["Mn", "4i", 0, 0.5, 0.252], ["Ga", "1b", 0, 0, 0.5], ["N", "2h", 0.5, 0.5, 0.2523]], "relaxed_in": "r²SCAN", "starting_structure": "a calculated one, made by putting other elements into a structure from the Materials Project or the Crystallography Open Database and relaxing it with the learned potential PET-OMat"}, "values": {"anisotropy_constant_MJ_per_m3": -0.32, "anisotropy_energy_meV_per_magnetic_atom": -0.036, "easy_plane_at_right_angles_to": "c", "direction_is_clear_of_the_k_point_error": true, "field_that_turns_it_out_of_the_plane_T": 0.85, "spin_magnetisation_T": 0.95, "orbital_moments_μB": {"spins along c": {"Cr": -0.014, "Mn1": 0.01, "Mn2": 0.027, "Mn3": 0.006, "N": -0.003}, "spins along a": {"Cr": -0.015, "Mn1": 0.003, "Mn2": 0.001, "Mn3": 0.009, "N": -0.001}}}, "ground_state": {"method": "r²SCAN", "program": "dft", "energy_above_hull_meV_per_atom": 7, "magnetic_order": "ferrimagnetic"}, "notes_on_the_results": {"notes": ["In the calculated order, spins are opposed in all of the Mn2–Mn3 pairs at 2.79 Å and in all of the Cr–Mn3 pairs at 2.81 Å. An element's sites are numbered as they come in the structure. The real crystal's pattern can be another.", "Spin–orbit coupling is added to the collinear state by second variation. In r²SCAN the spin moments within atomic spheres are Cr −3.76, Mn1 3.13, Mn2 −2.74, Mn3 3.18, Ga −0.10, N −0.05 μB. The magnetic atoms are taken to be those of Cr, Mn1, Mn2 and Mn3.", "The spins lie in the plane at right angles to c. Along c they cost 0.0362 meV per magnetic atom more, so K = −0.323 MJ/m³, to within about 0.018 from the k-points and how they are summed.", "In meV per magnetic atom, the energy along a less that along c is made of +0.001 from spin–orbit coupling in second variation with smearing, +0.004 from removing the smearing and −0.041 from the dipolar fields between the atoms (without a sample's shape). Half the change in each element's spin–orbit energy is Cr −0.001, Mn +0.007, Ga −0.005, N +0.000. That splits what two elements cause together equally between them, and would add up to the first part if second order were exact. The shares leave out what removing the smearing adds, so they are at best a rough guide to which element causes the anisotropy.", "Orbital moments are means over a site's atoms, projected on orthogonalised (Löwdin) atomic orbitals, in second variation, and positive where parallel to the atom's spin.", "As a magnet it has no easy axis, and so no magnetic hardness.", "The dipolar part is summed over the spin density of the run without spin–orbit coupling. It leaves out each atom's field on itself, taking an atom to be all the points that lie nearest to it. With touching spheres as the atoms, it would be −0.040 meV per magnetic atom, in place of −0.041.", "In its projected form, r²SCAN sees the spin density only along the direction that is being tested, so a tilt of the spins away from that direction has no exchange field. Symmetry lets the spins cant when they lie along some of these directions. The projected form leaves out the energy of that canting, which can exceed the whole anisotropy, and reverse its sign.", "The finest k-mesh has 3,240 points. The directions' energies are summed on it by tetrahedra, which have no smearing but converge more slowly with the k-mesh. The density, the spin and orbital moments and the elements' shares have a Gaussian smearing of 0.1 eV. The PAW data and the cutoff, of 561 eV, are the defaults of the DFT code."]}, "run_times": {"this_property": ["r²SCAN single point (10 atoms, 405 k-points, spin-polarised): 23 s on 4 vCPUs (Intel Xeon).", "NumPy and SciPy, dipolar sum over the spin density: 5 s on 4 vCPUs (Intel Xeon).", "r²SCAN single point with force-theorem magnetic anisotropy, continued from the converged state (10 atoms, 405 k-points, 3,240-point k-mesh for the non-self-consistent bands, spin-polarised): 3.1 min on 4 vCPUs (Intel Xeon).", "Together these used 14 vCPU-minutes."]}}